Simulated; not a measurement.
{"formula": "Bi8Se9", "space_group": "R-3m", "property": "surface energy and work function", "of": {"face": "(0 0 0 1)", "terminations": ["Se, with Bi at 1.52 Å, Se at 3.45 Å, Bi at 5.32 Å, Se at 6.88 Å and Bi at 9.55 Å beneath it as cut", "Se, with Bi at 1.53 Å, Se at 3.44 Å, Bi at 5.35 Å, Se at 6.88 Å, Se at 9.64 Å, Bi at 11.16 Å, Se at 13.08 Å, Bi at 14.96 Å, Se at 16.52 Å and Bi at 19.19 Å beneath it as cut"]}, "method": {"name": "r²SCAN+rVV10 on a slab", "program": "dft", "known_error": "In our r²SCAN tests, work functions were 0.2 eV too low on average and up to 0.7 (37 faces of 16 crystals), and five elements' mean surface energies within 21% of measurement; compounds' are untested."}, "notes": ["The surface stress is rough: in our test on one face of a metal, it went from 0.8 to 1.9 N/m with the mesh and the thickness.", "Layers, chains or molecules can stay where the learned potential left them, with forces under the limit, so the outer atoms' moves are unsure.", "The cut breaks no bond between nearest neighbours.", "The slab's two sides differ, so its energy and stress are their means, and any pair of numbers is in the order of the terminations.", "The slab is bare and stoichiometric. A learned potential (PET-OMat) chose its cut and starting positions, from which r²SCAN+rVV10 relaxed it, with its middle held. A reconstruction may have been missed, and no other thickness was tried.", "The values leave out spin–orbit coupling."], "caution": "The crystal's structure or ground state is in some doubt; see the notes after the results.", "structure": {"cell": {"a": 4.19, "c": 99.802}, "sites": [["Bi", "6c", 0, 0, 0.1154], ["Bi", "6c", 0, 0, 0.1755], ["Bi", "6c", 0, 0, 0.3525], ["Bi", "6c", 0, 0, 0.4106], ["Se", "3a", 0, 0, 0], ["Se", "6c", 0, 0, 0.0621], ["Se", "6c", 0, 0, 0.2367], ["Se", "6c", 0, 0, 0.2989], ["Se", "6c", 0, 0, 0.4643]], "relaxed_in": "r²SCAN+rVV10", "starting_structure": "a calculated one from the Materials Project", "slab": {"atoms": 17, "thickness_A": 33.3, "surface_cell": {"a": 4.19, "b": 4.19, "gamma": 120.0}}}, "values": {"mean_surface_energy_J_per_m2": 0.15, "cleavage_energy_meV_per_A2": 19.1, "work_function_eV": [4.85, 5.02], "mean_tensile_surface_stress_averaged_over_directions_N_per_m": 0.2, "outer_atoms_move_out_from_slab_middle_A": [{"Se": 0.0}, {"Se": 0.0}]}, "ground_state": {"method": "r²SCAN+rVV10", "program": "dft", "energy_above_hull_meV_per_atom": 4, "magnetic_order": "none"}, "notes_on_the_results": {"notes": ["Another cut of this face gives 0.2 J/m², as the mean of its two sides.", "The remaining notes are on the crystal's structure and ground state.", "The ground state's bands, in r²SCAN+rVV10, touch or overlap only slightly, and that functional can close a real gap.", "Spin–orbit coupling takes the ground state's density of states at the Fermi level from 0.04 to 0.09 per eV per atom."]}, "run_times": {"this_property": ["The learned potential PET-OMat, first guess at the structure, which DFT may not use (17 atoms): 13 s on 4 vCPUs (AMD EPYC).", "The learned potential PET-OMat, screening and relaxations of candidate slabs, 2 runs: 4.6 min (at most 173 atoms, 1 face) and 9.4 min (at most 128 atoms, 15 faces) on 16 vCPUs (AMD EPYC).", "r²SCAN+rVV10 relaxation in a fixed cell, 2 runs (17 atoms, 81 k-points, cell with vacuum): 23 s (5 steps) and 26 s (6 steps) on 16 vCPUs (AMD EPYC).", "r²SCAN+rVV10 single point, 3 runs (17 atoms): from 18 s (169 k-points, cell with vacuum) to 31 s (338 k-points) on 16 vCPUs (AMD EPYC), summing to 70 s.", "Together these used 4.3 vCPU-hours.", "These runs were for 2 cuts of its faces together."]}}